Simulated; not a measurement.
{"formula": "FeNi", "space_group": "P4/mmm", "property": "thermal expansion", "method": {"name": "the quasi-harmonic approximation to first order (Grüneisen's relation), by finite displacements in r²SCAN", "program": "The DFT code for the forces and stresses, with our own scripts for the phonons and their sums", "known_error": "In our test of r²SCAN on 24 metals, mostly elements, the mean coefficient near 300 K was typically 10% from the measured one, and nine in ten were within 27%, while along an axis r²SCAN and PBEsol differed by up to 7 × 10⁻⁶/K in seven metals, and by 17 in a layered one."}, "notes": ["The phonons are frozen waves at 2 special wavevectors, in supercells of up to 8 atoms, with the crystal pulled and pushed by up to 0.8%.", "The wavevectors were chosen by the learned potential PET-OMat, which gives 14.4 × 10⁻⁶/K for the mean coefficient, on a structure that the potential relaxed and DFT didn't. In our tests such a set typically missed a denser one's mean coefficient by 1%, and one time in ten by 4%, and an axis by three times as much.", "The modes and the stiffness are kept as at 0 K, so above 300 K a real crystal's coefficient usually rises further than these do.", "The full quasi-harmonic approximation, which lets the crystal soften as it swells, is no surer than the first order. Here the full approximation takes each frequency as a straight line in the strain. In our test on seven cubic crystals, a fifth to a third of its rise over the first-order value came from that simplification.", "In our test, a finer set of wavevectors typically moved the Grüneisen parameter of a group of modes by under 0.1, but by up to 0.4, and its mean frequency by up to 6%.", "The listed modes are at the volume of 0 K, and their Grüneisen parameters are for pressure from all sides. A single mode's is less sure than a group's, above all at a low frequency.", "In a metal the axes are much less sure than their mean.", "Left out are defects, melting and other changes of phase, and any anharmonicity beyond the modes' shift with strain.", "The spins are held in their order of 0 K at every temperature, so the change of volume as that order is lost, as in Invar, is left out too, as is their heat capacity.", "In our test the first-order coefficient in plain r²SCAN was 15% too low for Ti, and 11% for Cu.", "Heat's excitation of an ion's low-lying d or f levels isn't calculated, so where such levels are unequally filled the axes can be far off.", "In our test of r²SCAN on magnetic metals, the mean coefficient was 1% too high for Fe, 18% too high for Co, 19% too low for Ni (against values from memory), and 2.4 times the measured one for Cr, which is near its Néel point.", "A mean coefficient is over the directions, and at one temperature unless a range is named. The bulk moduli are Reuss's bound. Those at 0 and 300 K are the static lattice's at those temperatures' volumes, so they have only the softening that comes from swelling. The modes are grouped by frequency, and their Grüneisen parameters are weighted by heat capacity. Those, the thermal pressures and any compliances are at the volume of 0 K with zero-point motion, and the mean coefficient is the thermal pressure over three times the modulus there.", "Wavevectors q are in the reciprocal axes of the conventional cell.", "The remaining notes are on the crystal's structure and ground state.", "r²SCAN can give a metal moments that are too large, or that the real one lacks, and can choose the wrong order."], "caution": "Some of these results are doubtful; see the notes after them.", "structure": {"cell": {"a": 2.513, "c": 3.533}, "sites": [["Fe", "1a", 0, 0, 0], ["Ni", "1d", 0.5, 0.5, 0.5]], "relaxed_in": "r²SCAN", "starting_structure": "a measured one from the Crystallography Open Database"}, "values": {"mean_linear_expansion_at_300_K_1e-6_per_K": 13.1, "expansion_by_axis_at_300_K_1e-6_per_K": {"a": 21, "b": 21, "c": -2.9}, "thermal_pressure_by_axis_at_300_K_MPa_per_K": {"a": 8.1, "b": 8.1, "c": 5.6}, "compliances_at_0_K_per_TPa": {"S11 + S12": 4.12, "S13": -2.15, "S33": 5.65}, "mean_linear_expansion_by_temperature_1e-6_per_K": {"100 K": 7.6, "200 K": 11.9, "300 K": 13.1, "400 K": 13.7, "500 K": 14.0, "700 K": 14.3, "1000 K": null, "1300 K": null}, "mean_linear_expansion_from_300_to_1000_K_1e-6_per_K": null, "fully_quasi_harmonic_expansion_at_300_K_1e-6_per_K": 14.6, "electrons_part_of_expansion_1e-6_per_K": 0.2, "mean_gruneisen_parameter_at_300_K": 2.16, "mean_frequency_by_third_of_the_modes_cm-1": {"lowest": 138, "middle": 205, "highest": 269}, "gruneisen_parameter_by_third_of_the_modes": {"lowest": 2.4, "middle": 2.1, "highest": 2.0}, "part_of_mean_expansion_by_third_of_the_modes_1e-6_per_K": {"lowest": 5.0, "middle": 4.2, "highest": 3.7}, "thermal_pressure_at_300_K_MPa_per_K": 7.5, "zero_point_swelling_percent_of_volume": 0.59, "volume_at_300_K_Å3_per_atom": 11.31, "density_at_300_K_g_per_cm3": 8.41, "static_bulk_modulus_GPa": 194, "bulk_modulus_at_0_K_GPa": 189, "bulk_modulus_at_300_K_GPa": 183, "heat_capacity_at_constant_pressure_at_300_K_J_per_K_mol_atoms": 23.9, "specific_heat_at_300_K_J_per_g_K": 0.418, "electrons_part_of_heat_capacity_J_per_K_mol_atoms": 0.4, "calculated_wavevectors": [{"at": "q = (1/4, 0, 1/4)", "percent_of_zone": 50.0, "modes_as_cm-1_and_gruneisen_parameter": [[88, 4.0], [104, 1.5], [183, 1.7], [202, 2.27], [219, 2.26], [277, 2.1]]}, {"at": "q = (1/2, 1/4, 1/4)", "percent_of_zone": 50.0, "modes_as_cm-1_and_gruneisen_parameter": [[176, 2.11], [182, 1.97], [215, 2.08], [221, 1.8], [280, 2.08], [298, 1.96]]}]}, "measured": ["Measured on FeNi (tetrataenite, P4/mmm): density 8.275 g/cm³ (calculated from cell).", "Measured on FeNi (tetrataenite, P4/mmm): density 8.28 g/cm³.", "Measured: volume 11.49 Å³/atom (diffraction)."], "ground_state": {"method": "r²SCAN", "program": "dft", "energy_above_hull_meV_per_atom": 0, "magnetic_order": "ferromagnetic"}, "notes_on_the_results": {"notes": ["By 1000 K its length along an axis has changed by over 1.7%, beyond which this first-order theory isn't trusted. At face value, and if the crystal stays solid, its mean coefficients in 10⁻⁶/K are 14.6 at 1000 K, 14.9 at 1300 K and an average of 14.1 from 300 to 1000 K, none of which is counted as a result.", "No mode at these wavevectors has a negative Grüneisen parameter.", "In DFT the crystal has no imaginary mode at the wavevectors that were calculated for these numbers, near the volume that zero-point motion gives it. The electrons are smeared by 0.25 eV, which can hide an instability that comes from states near the Fermi level. The crystal is stable throughout the zone in the learned potential PET-OMat, on a structure that the potential relaxed and DFT didn't.", "A separate calculation of its harmonic spectrum, by frozen waves, found no imaginary mode at its own wavevectors."]}, "run_times": {"this_property": ["The learned potential PET-OMat, relaxation, and quasi-harmonic phonons in supercells (2-atom unit cell): 51 s on 4 vCPUs (AMD EPYC).", "r²SCAN single point, 10 runs (2 atoms, 9,386 k-points, spin-polarised): 15 to 36 s each on 4 vCPUs, summing to 4.3 min.", "r²SCAN single point, 16 runs (8 atoms, spin-polarised): from 17 s (288 k-points) to 25 s (336 k-points) on 16 vCPUs (AMD EPYC), summing to 5.7 min.", "Together these used 1.9 vCPU-hours."]}}